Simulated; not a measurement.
{"material": "amorphous SiZrO₄ on GaSb", "family": "amorphous insulators on silicon, germanium and other cubic channels", "design": {"channel": "GaSb", "host": "Si", "guest": "Zr", "share": 0.5, "nitrogen": 0}, "what": "one periodic stack of amorphous SiZrO₄ and GaSb(001), with two interfaces", "formula": "Ga48Zr27O120Sb40Si27", "method": "A stack is periodic, with two abrupt interfaces on GaSb(001), and has no native oxide, interlayer, hydrogen or fixed charge. Both of the channel's faces end in Ga. The insulator has just enough extra anions to take the electrons of the faces' cut bonds. The insulator was melted and quenched between the faces by the learned potential PET-MAD, with every mass set to 25 u, under restraints that keep the channel whole, its back bonds free of anions, the anions apart and the film unpolarised. Then r²SCAN relaxed it for up to about eight steps at one k-point, with the channel's inner planes held, and lined up the two sides by the potentials at their atoms. The insulator's edges are medians over 6 cells of the glass alone, which PET-MAD quenched and r²SCAN relaxed. They are from PBE0 with 1/ε∞ of exact exchange, in one snapshot of PET-MAD's zero-point and 300 K vibrations. The channel's edges are HSE06's at r²SCAN's lattice, with the valence edge raised as spin–orbit coupling raises r²SCAN's. The code is our DFT code, but for the channel's lattice and spin–orbit shift and the glass's ε∞, which are VASP's.", "check_against_measurements": {"summary": "This method failed its check, against internal photoemission from one group on 12 channels and photoemission from seven groups on silicon. Between channels, a change in the insulator's conduction edge over the channel's valence edge was 0.68 eV off (root mean square), where 0.5 was allowed and predicting no change gives 0.70. A change of insulator was 0.69 eV off for electrons, against 0.64, and 0.87 for holes, against 0.92. Without silica, both were about twice as far off as predicting no change. Against internal photoemission, the conduction edges of insulators other than silica lay 0.5 eV too low on silicon, on average, and 0.5 eV too high on germanium. Barriers for holes were 0.7 eV too high on average, and Al₂O₃'s and HfO₂'s on silicon 0.9 to 2.3 eV too high. Nine of the alloy channels weren't compared, SiGe among them. The channel's gap, which the barrier for electrons subtracts, is unchecked, as are the density, the permittivity and the bonds.", "properties": {}}, "caveats": ["The potential feels no long-range field, and it sets where the ions near the interface end up, and so the interface's dipole. Melting eight pairs again in r²SCAN moved their mean barriers by up to 0.7 eV, and the standard errors leave that out.", "A stack has a gap if r²SCAN gives it over 0.3 eV at its one k-point. The others are averaged in, and the mean is unsound if they are the majority.", "By our own rule, a cell is partly crystallised if its cations' strongest Bragg peak is over half a perfect crystal's. Glassy ones have 0.15 to 0.4 of it, and some lie between.", "The hybrid's gaps of these glasses can miss those of real films by about 2 eV either way. Silica's is 9.9 eV against a measured 8.9 (Afanas'ev and Stesmans, 2000)."], "this_stack": {"electron_barrier_ev": 2.368, "hole_barrier_ev": 4.424, "r2scan_gap_at_one_k_point_ev": 1.056}, "mean_of_all_stacks": {"electron_barrier_ev": 2.404, "hole_barrier_ev": 4.388, "percent_with_a_gap": 100.0}, "partly_crystallised": false, "strongest_bragg_peak_of_the_cations": 0.152, "mean_atom_of_the_channel_faces": {"bonds_to_insulator_anions": 1.875, "bonds_to_insulator_cations": 0.062, "bonds_along_the_face": 0.0, "share_with_under_four_bonds": 0.125}, "largest_force_left_ev_angstrom": 0.282, "quench_ps": 13.8, "structure_from_learned_potential": {"lattice_angstrom": [[12.272, 0.0, 0.0], [0.0, 12.272, 0.0], [0.0, 0.0, 34.589]], "sites_fractional": [["Ga", 0.9574, 0.959, 0.4303], ["Ga", 0.2708, 0.2768, 0.4456], ["Ga", 0.9795, 0.4952, 0.4417], ["Ga", 0.2671, 0.7684, 0.4464], ["Ga", 0.4717, 0.9555, 0.4403], ["Ga", 0.7849, 0.2892, 0.447], ["Ga", 0.4852, 0.4744, 0.4582], ["Ga", 0.7707, 0.7764, 0.4462], ["Sb", 0.121, 0.3736, 0.401], ["Sb", 0.3763, 0.1248, 0.4038], ["Sb", 0.1259, 0.8665, 0.3981], ["Sb", 0.3785, 0.6184, 0.4067], ["Sb", 0.6243, 0.3785, 0.4057], ["Sb", 0.8701, 0.1339, 0.3999], ["Sb", 0.6247, 0.8665, 0.3977], ["Sb", 0.8671, 0.6297, 0.3988], ["Ga", 0.0023, 0.2483, 0.3551], ["Ga", 0.2494, 0.0034, 0.3569], ["Ga", 0.9968, 0.7459, 0.3544], ["Ga", 0.2504, 0.5004, 0.3579], ["Ga", 0.4996, 0.2497, 0.3579], ["Ga", 0.7455, 0.9998, 0.3555], ["Ga", 0.4967, 0.7419, 0.3563], ["Ga", 0.7454, 0.5008, 0.3565], ["Sb", 0.125, 0.125, 0.3104], ["Sb", 0.375, 0.375, 0.3104], ["Sb", 0.125, 0.625, 0.3104], ["Sb", 0.375, 0.875, 0.3104], ["Sb", 0.625, 0.125, 0.3104], ["Sb", 0.875, 0.375, 0.3104], ["Sb", 0.625, 0.625, 0.3104], ["Sb", 0.875, 0.875, 0.3104], ["Ga", 0.0, 0.0, 0.2661], ["Ga", 0.25, 0.25, 0.2661], ["Ga", 0.0, 0.5, 0.2661], ["Ga", 0.25, 0.75, 0.2661], ["Ga", 0.5, 0.0, 0.2661], ["Ga", 0.75, 0.25, 0.2661], ["Ga", 0.5, 0.5, 0.2661], ["Ga", 0.75, 0.75, 0.2661], ["Sb", 0.125, 0.375, 0.2217], ["Sb", 0.375, 0.125, 0.2217], ["Sb", 0.125, 0.875, 0.2217], ["Sb", 0.375, 0.625, 0.2217], ["Sb", 0.625, 0.375, 0.2217], ["Sb", 0.875, 0.125, 0.2217], ["Sb", 0.625, 0.875, 0.2217], ["Sb", 0.875, 0.625, 0.2217], ["Ga", 0.0, 0.25, 0.1774], ["Ga", 0.25, 0.0, 0.1774], ["Ga", 0.0, 0.75, 0.1774], ["Ga", 0.25, 0.5, 0.1774], ["Ga", 0.5, 0.25, 0.1774], ["Ga", 0.75, 0.0, 0.1774], ["Ga", 0.5, 0.75, 0.1774], ["Ga", 0.75, 0.5, 0.1774], ["Sb", 0.125, 0.125, 0.133], ["Sb", 0.375, 0.375, 0.133], ["Sb", 0.125, 0.625, 0.133], ["Sb", 0.375, 0.875, 0.133], ["Sb", 0.625, 0.125, 0.133], ["Sb", 0.875, 0.375, 0.133], ["Sb", 0.625, 0.625, 0.133], ["Sb", 0.875, 0.875, 0.133], ["Ga", 0.9993, 0.0047, 0.0893], ["Ga", 0.257, 0.2453, 0.0849], ["Ga", 0.0062, 0.4976, 0.0862], ["Ga", 0.2527, 0.7485, 0.0896], ["Ga", 0.492, 0.0081, 0.0862], ["Ga", 0.7543, 0.2496, 0.0912], ["Ga", 0.4983, 0.5016, 0.0902], ["Ga", 0.7496, 0.7515, 0.0884], ["Sb", 0.1478, 0.3859, 0.0403], ["Sb", 0.3763, 0.1256, 0.0341], ["Sb", 0.1296, 0.8792, 0.0489], ["Sb", 0.3835, 0.6323, 0.0455], ["Sb", 0.6278, 0.374, 0.0506], ["Sb", 0.8848, 0.142, 0.0452], ["Sb", 0.6189, 0.8781, 0.0454], ["Sb", 0.8801, 0.6313, 0.0445], ["Ga", 0.0025, 0.2785, 0.9999], ["Ga", 0.2324, 0.9865, 0.9939], ["Ga", 0.9789, 0.7902, 0.0057], ["Ga", 0.2581, 0.5357, 0.995], ["Ga", 0.5243, 0.2632, 0.9968], ["Ga", 0.7674, 0.9936, 0.0112], ["Ga", 0.5183, 0.7376, 0.9985], ["Ga", 0.7168, 0.5294, 0.0101], ["O", 0.7578, 0.021, 0.9567], ["O", 0.8793, 0.29, 0.5824], ["O", 0.2595, 0.9414, 0.5923], ["O", 0.8233, 0.6067, 0.7631], ["O", 0.074, 0.374, 0.7006], ["O", 0.023, 0.0358, 0.9081], ["O", 0.9014, 0.3933, 0.9106], ["O", 0.248, 0.904, 0.7231], ["O", 0.7917, 0.1834, 0.758], ["O", 0.8541, 0.4002, 0.7608], ["Si", 0.5787, 0.2944, 0.6311], ["O", 0.349, 0.2179, 0.5509], ["O", 0.4231, 0.4588, 0.836], ["O", 0.4933, 0.482, 0.5149], ["O", 0.8705, 0.4131, 0.4661], ["O", 0.0493, 0.265, 0.6367], ["O", 0.0734, 0.5858, 0.4664], ["O", 0.012, 0.813, 0.9519], ["O", 0.7209, 0.7156, 0.4914], ["O", 0.028, 0.6026, 0.6709], ["Si", 0.4536, 0.4567, 0.9376], ["Si", 0.3654, 0.3326, 0.7535], ["O", 0.3358, 0.4933, 0.9535], ["Si", 0.5645, 0.2805, 0.7986], ["O", 0.2902, 0.7513, 0.7684], ["O", 0.6869, 0.3325, 0.8021], ["Si", 0.9338, 0.6247, 0.6393], ["Si", 0.723, 0.0441, 0.8625], ["O", 0.6168, 0.4219, 0.6234], ["Si", 0.4112, 0.3442, 0.8591], ["O", 0.9244, 0.401, 0.9868], ["Zr", 0.7924, 0.38, 0.6177], ["Zr", 0.686, 0.6436, 0.9294], ["Zr", 0.7039, 0.4669, 0.7491], ["O", 0.4957, 0.7672, 0.718], ["Si", 0.3667, 0.2708, 0.6714], ["Zr", 0.3761, 0.9472, 0.6307], ["O", 0.6466, 0.7707, 0.6614], ["O", 0.9682, 0.1847, 0.7094], ["O", 0.4248, 0.5768, 0.7716], ["Si", 0.9949, 0.9011, 0.7784], ["O", 0.7731, 0.243, 0.4969], ["O", 0.2243, 0.2629, 0.498], ["Zr", 0.4529, 0.9758, 0.8284], ["Zr", 0.873, 0.8999, 0.9346], ["O", 0.348, 0.8869, 0.4541], ["Zr", 0.9918, 0.0748, 0.8488], ["O", 0.4823, 0.7685, 0.9486], ["O", 0.4984, 0.2661, 0.6661], ["Si", 0.9988, 0.2877, 0.6785], ["O", 0.6853, 0.5751, 0.7045], ["O", 0.3556, 0.2018, 0.7603], ["Zr", 0.2596, 0.5764, 0.774], ["O", 0.1328, 0.1706, 0.5592], ["O", 0.9379, 0.4129, 0.8286], ["O", 0.7676, 0.5861, 0.8781], ["O", 0.6267, 0.9888, 0.8367], ["O", 0.6228, 0.7415, 0.8866], ["O", 0.688, 0.6442, 0.5646], ["O", 0.96, 0.624, 0.8265], ["Zr", 0.9612, 0.5221, 0.7831], ["O", 0.2465, 0.0428, 0.515], ["Zr", 0.9678, 0.5406, 0.8751], ["Zr", 0.7596, 0.2114, 0.7016], ["O", 0.0561, 0.6358, 0.54], ["O", 0.3174, 0.3171, 0.632], ["O", 0.782, 0.1166, 0.8275], ["O", 0.0981, 0.5459, 0.7535], ["O", 0.9848, 0.1762, 0.7903], ["Si", 0.7251, 0.6923, 0.6883], ["O", 0.743, 0.7765, 0.7258], ["O", 0.2011, 0.3909, 0.5741], ["O", 0.231, 0.5073, 0.6388], ["O", 0.9507, 0.945, 0.8193], ["Si", 0.703, 0.1345, 0.9402], ["O", 0.0167, 0.2284, 0.9406], ["O", 0.2787, 0.4108, 0.7738], ["O", 0.6121, 0.1693, 0.97], ["O", 0.3913, 0.4551, 0.58], ["O", 0.8336, 0.6825, 0.6624], ["O", 0.4942, 0.3573, 0.7688], ["O", 0.4116, 0.1046, 0.6156], ["Si", 0.0214, 0.1218, 0.7478], ["O", 0.3072, 0.1584, 0.6822], ["Zr", 0.5716, 0.9071, 0.7113], ["O", 0.6353, 0.6425, 0.9885], ["Si", 0.998, 0.7401, 0.5614], ["O", 0.0919, 0.7038, 0.8862], ["O", 0.1265, 0.5045, 0.8778], ["Zr", 0.342, 0.7572, 0.7062], ["Si", 0.9088, 0.2612, 0.9129], ["O", 0.3614, 0.0785, 0.858], ["O", 0.4281, 0.8554, 0.8612], ["O", 0.003, 0.3712, 0.5313], ["O", 0.5239, 0.5621, 0.9198], ["O", 0.9312, 0.7939, 0.7635], ["O", 0.8724, 0.8781, 0.4594], ["Zr", 0.8439, 0.3597, 0.5255], ["Zr", 0.164, 0.755, 0.9388], ["O", 0.9476, 0.5763, 0.9338], ["O", 0.2875, 0.6682, 0.8998], ["O", 0.7849, 0.7729, 0.9362], ["O", 0.8725, 0.7562, 0.5454], ["Si", 0.7452, 0.7376, 0.5361], ["O", 0.8869, 0.5106, 0.6218], ["O", 0.5094, 0.8879, 0.6037], ["O", 0.3287, 0.9638, 0.7866], ["Si", 0.488, 0.5484, 0.8099], ["Zr", 0.3232, 0.4101, 0.5254], ["Zr", 0.1488, 0.5162, 0.6894], ["Zr", 0.2335, 0.8934, 0.5396], ["Zr", 0.6771, 0.6648, 0.8393], ["O", 0.511, 0.6267, 0.6011], ["O", 0.1501, 0.1113, 0.743], ["O", 0.9201, 0.2191, 0.8692], ["Si", 0.1882, 0.6211, 0.871], ["O", 0.3329, 0.8023, 0.6531], ["Si", 0.2356, 0.1649, 0.5304], ["Zr", 0.5997, 0.7539, 0.605], ["O", 0.3912, 0.8507, 0.5354], ["O", 0.6958, 0.239, 0.6416], ["O", 0.5294, 0.2659, 0.5886], ["O", 0.3704, 0.3775, 0.4673], ["O", 0.759, 0.5012, 0.9574], ["O", 0.3497, 0.357, 0.707], ["Si", 0.1016, 0.1178, 0.9334], ["O", 0.8693, 0.3211, 0.6712], ["O", 0.5666, 0.9417, 0.7668], ["O", 0.1693, 0.6466, 0.979], ["Si", 0.8872, 0.4714, 0.9504], ["Zr", 0.8498, 0.2791, 0.8053], ["O", 0.2113, 0.1537, 0.9109], ["Si", 0.2438, 0.8721, 0.7693], ["O", 0.2019, 0.7422, 0.4952], ["O", 0.1221, 0.8781, 0.7859], ["O", 0.5699, 0.1564, 0.7832], ["O", 0.2452, 0.8865, 0.9549], ["O", 0.5593, 0.9636, 0.4822], ["O", 0.8788, 0.9019, 0.9958], ["Zr", 0.3038, 0.074, 0.73], ["O", 0.5197, 0.3927, 0.9708], ["O", 0.2955, 0.2795, 0.8554], ["Zr", 0.5719, 0.5048, 0.5695], ["O", 0.6753, 0.3361, 0.7169], ["O", 0.126, 0.0845, 0.9771], ["O", 0.5045, 0.6492, 0.8402], ["O", 0.5156, 0.0827, 0.5499], ["O", 0.8216, 0.9755, 0.8824], ["Zr", 0.0569, 0.2984, 0.5787], ["Si", 0.8113, 0.7398, 0.7647], ["O", 0.7274, 0.4309, 0.5604], ["Si", 0.1396, 0.624, 0.5038], ["O", 0.4385, 0.9799, 0.6929], ["O", 0.8044, 0.221, 0.9369], ["O", 0.2301, 0.6238, 0.8276], ["O", 0.147, 0.1124, 0.843], ["O", 0.6627, 0.1142, 0.8962], ["Si", 0.256, 0.1553, 0.8656], ["Si", 0.2866, 0.4262, 0.6086], ["O", 0.9801, 0.7056, 0.6066], ["O", 0.6215, 0.5386, 0.7989], ["O", 0.9703, 0.998, 0.7471], ["O", 0.6686, 0.8383, 0.5542], ["O", 0.5075, 0.2695, 0.8405], ["Si", 0.4496, 0.1636, 0.5771], ["O", 0.6889, 0.0511, 0.714], ["O", 0.4353, 0.3663, 0.9037], ["Zr", 0.5288, 0.9295, 0.5351], ["O", 0.2699, 0.6082, 0.7123], ["Zr", 0.6885, 0.056, 0.776], ["Zr", 0.4511, 0.7221, 0.8953], ["O", 0.0776, 0.8415, 0.5542], ["O", 0.744, 0.7727, 0.8029], ["O", 0.237, 0.5358, 0.513]]}, "structure_after_r2scan": {"lattice_angstrom": [[12.272, 0.0, 0.0], [0.0, 12.272, 0.0], [0.0, 0.0, 34.589]], "sites_fractional": [["Ga", 0.9563, 0.9524, 0.4302], ["Ga", 0.266, 0.2657, 0.4421], ["Ga", 0.9752, 0.4862, 0.4397], ["Ga", 0.2656, 0.7584, 0.4441], ["Ga", 0.4678, 0.9484, 0.438], ["Ga", 0.7833, 0.2783, 0.4439], ["Ga", 0.4805, 0.4623, 0.4557], ["Ga", 0.7645, 0.771, 0.4433], ["Sb", 0.119, 0.3696, 0.4], ["Sb", 0.3755, 0.1189, 0.4023], ["Sb", 0.1239, 0.8613, 0.3979], ["Sb", 0.3791, 0.6108, 0.4061], ["Sb", 0.6231, 0.3724, 0.4048], ["Sb", 0.8735, 0.128, 0.3988], ["Sb", 0.6224, 0.8646, 0.3957], ["Sb", 0.8656, 0.625, 0.3982], ["Ga", 0.0012, 0.2468, 0.3538], ["Ga", 0.2464, 0.9997, 0.3563], ["Ga", 0.994, 0.7432, 0.3539], ["Ga", 0.2485, 0.4979, 0.3572], ["Ga", 0.4977, 0.2469, 0.3571], ["Ga", 0.7448, 0.9985, 0.3547], ["Ga", 0.4946, 0.7386, 0.3553], ["Ga", 0.743, 0.4984, 0.3558], ["Sb", 0.125, 0.125, 0.3104], ["Sb", 0.375, 0.375, 0.3104], ["Sb", 0.125, 0.625, 0.3104], ["Sb", 0.375, 0.875, 0.3104], ["Sb", 0.625, 0.125, 0.3104], ["Sb", 0.875, 0.375, 0.3104], ["Sb", 0.625, 0.625, 0.3104], ["Sb", 0.875, 0.875, 0.3104], ["Ga", 0.0, 0.0, 0.2661], ["Ga", 0.25, 0.25, 0.2661], ["Ga", 0.0, 0.5, 0.2661], ["Ga", 0.25, 0.75, 0.2661], ["Ga", 0.5, 0.0, 0.2661], ["Ga", 0.75, 0.25, 0.2661], ["Ga", 0.5, 0.5, 0.2661], ["Ga", 0.75, 0.75, 0.2661], ["Sb", 0.125, 0.375, 0.2217], ["Sb", 0.375, 0.125, 0.2217], ["Sb", 0.125, 0.875, 0.2217], ["Sb", 0.375, 0.625, 0.2217], ["Sb", 0.625, 0.375, 0.2217], ["Sb", 0.875, 0.125, 0.2217], ["Sb", 0.625, 0.875, 0.2217], ["Sb", 0.875, 0.625, 0.2217], ["Ga", 0.0, 0.25, 0.1774], ["Ga", 0.25, 0.0, 0.1774], ["Ga", 0.0, 0.75, 0.1774], ["Ga", 0.25, 0.5, 0.1774], ["Ga", 0.5, 0.25, 0.1774], ["Ga", 0.75, 0.0, 0.1774], ["Ga", 0.5, 0.75, 0.1774], ["Ga", 0.75, 0.5, 0.1774], ["Sb", 0.125, 0.125, 0.133], ["Sb", 0.375, 0.375, 0.133], ["Sb", 0.125, 0.625, 0.133], ["Sb", 0.375, 0.875, 0.133], ["Sb", 0.625, 0.125, 0.133], ["Sb", 0.875, 0.375, 0.133], ["Sb", 0.625, 0.625, 0.133], ["Sb", 0.875, 0.875, 0.133], ["Ga", 0.0002, 0.0041, 0.0892], ["Ga", 0.2574, 0.247, 0.0847], ["Ga", 0.0041, 0.4995, 0.0861], ["Ga", 0.253, 0.7496, 0.0894], ["Ga", 0.4929, 0.0072, 0.0858], ["Ga", 0.7529, 0.2512, 0.0907], ["Ga", 0.4968, 0.502, 0.0904], ["Ga", 0.7501, 0.7508, 0.0878], ["Sb", 0.1511, 0.3936, 0.0403], ["Sb", 0.3781, 0.1277, 0.0334], ["Sb", 0.1295, 0.8795, 0.0476], ["Sb", 0.3865, 0.635, 0.045], ["Sb", 0.6241, 0.3748, 0.0496], ["Sb", 0.8827, 0.1399, 0.0444], ["Sb", 0.6195, 0.8764, 0.0438], ["Sb", 0.877, 0.6289, 0.0419], ["Ga", 0.0022, 0.2832, 0.0041], ["Ga", 0.2322, 0.9954, 0.9943], ["Ga", 0.982, 0.7873, 0.0041], ["Ga", 0.2577, 0.5456, 0.994], ["Ga", 0.527, 0.2628, 0.995], ["Ga", 0.7688, 0.9899, 0.0096], ["Ga", 0.5216, 0.7363, 0.9956], ["Ga", 0.7107, 0.5274, 0.0078], ["O", 0.7573, 0.0155, 0.9548], ["O", 0.873, 0.2794, 0.5797], ["O", 0.253, 0.9103, 0.5897], ["O", 0.8131, 0.5998, 0.761], ["O", 0.0665, 0.362, 0.6962], ["O", 0.025, 0.0307, 0.9069], ["O", 0.8967, 0.386, 0.908], ["O", 0.2459, 0.889, 0.7207], ["O", 0.7831, 0.1754, 0.7555], ["O", 0.8475, 0.3934, 0.7579], ["Si", 0.5709, 0.2749, 0.6286], ["O", 0.3403, 0.1998, 0.5486], ["O", 0.41, 0.4548, 0.832], ["O", 0.4863, 0.465, 0.5126], ["O", 0.8648, 0.4041, 0.4639], ["O", 0.0434, 0.247, 0.6333], ["O", 0.0645, 0.5792, 0.4656], ["O", 0.0163, 0.812, 0.9507], ["O", 0.7084, 0.7077, 0.4875], ["O", 0.0193, 0.5922, 0.6672], ["Si", 0.4526, 0.4575, 0.9359], ["Si", 0.3609, 0.3169, 0.7513], ["O", 0.3412, 0.5015, 0.9544], ["Si", 0.5602, 0.275, 0.7986], ["O", 0.2745, 0.7351, 0.7662], ["O", 0.6827, 0.3267, 0.7991], ["Si", 0.9221, 0.6147, 0.6367], ["Si", 0.7223, 0.0414, 0.8609], ["O", 0.6061, 0.4027, 0.6207], ["Si", 0.403, 0.3434, 0.8573], ["O", 0.9278, 0.399, 0.9835], ["Zr", 0.7828, 0.3665, 0.6146], ["Zr", 0.7056, 0.6375, 0.926], ["Zr", 0.6956, 0.4559, 0.7466], ["O", 0.4923, 0.7587, 0.7198], ["Si", 0.3609, 0.2547, 0.6693], ["Zr", 0.3681, 0.9242, 0.6277], ["O", 0.6344, 0.7575, 0.6591], ["O", 0.9618, 0.1729, 0.7061], ["O", 0.4135, 0.5703, 0.7683], ["Si", 0.9853, 0.8939, 0.7756], ["O", 0.7706, 0.2311, 0.4941], ["O", 0.2207, 0.2459, 0.4946], ["Zr", 0.4516, 0.9645, 0.8248], ["Zr", 0.8806, 0.9014, 0.933], ["O", 0.3426, 0.8806, 0.4504], ["Zr", 0.9889, 0.0647, 0.8483], ["O", 0.4672, 0.7667, 0.9478], ["O", 0.492, 0.2424, 0.6637], ["Si", 0.9917, 0.2739, 0.6746], ["O", 0.6755, 0.5658, 0.7023], ["O", 0.3516, 0.1862, 0.7579], ["Zr", 0.2482, 0.5585, 0.7726], ["O", 0.124, 0.1523, 0.5548], ["O", 0.9312, 0.4076, 0.8256], ["O", 0.7648, 0.5732, 0.8711], ["O", 0.6305, 0.9797, 0.8348], ["O", 0.6244, 0.728, 0.8852], ["O", 0.6774, 0.6274, 0.5598], ["O", 0.9543, 0.6184, 0.8232], ["Zr", 0.9527, 0.5158, 0.7798], ["O", 0.2413, 0.0245, 0.5125], ["Zr", 0.9448, 0.5301, 0.8706], ["Zr", 0.7529, 0.1991, 0.6989], ["O", 0.0588, 0.6206, 0.5402], ["O", 0.3131, 0.3033, 0.63], ["O", 0.7756, 0.1155, 0.8252], ["O", 0.0894, 0.533, 0.7499], ["O", 0.9786, 0.1701, 0.7862], ["Si", 0.7146, 0.6828, 0.6861], ["O", 0.7332, 0.7686, 0.723], ["O", 0.1949, 0.3712, 0.5712], ["O", 0.2212, 0.4913, 0.6351], ["O", 0.9441, 0.9392, 0.8166], ["Si", 0.7051, 0.13, 0.9385], ["O", 0.0241, 0.2281, 0.9337], ["O", 0.2714, 0.3941, 0.7708], ["O", 0.6177, 0.1697, 0.9688], ["O", 0.3837, 0.4386, 0.5771], ["O", 0.8246, 0.6742, 0.6608], ["O", 0.4876, 0.3452, 0.7672], ["O", 0.3965, 0.0826, 0.6123], ["Si", 0.0148, 0.1116, 0.7448], ["O", 0.2976, 0.1445, 0.6801], ["Zr", 0.564, 0.9, 0.7111], ["O", 0.6414, 0.6461, 0.9828], ["Si", 0.9908, 0.7242, 0.558], ["O", 0.1139, 0.7476, 0.8802], ["O", 0.102, 0.5354, 0.8823], ["Zr", 0.3402, 0.7369, 0.7068], ["Si", 0.9125, 0.2541, 0.9094], ["O", 0.3594, 0.0702, 0.853], ["O", 0.4343, 0.8468, 0.8589], ["O", 0.9985, 0.3533, 0.5277], ["O", 0.5255, 0.5589, 0.9171], ["O", 0.9201, 0.7872, 0.7609], ["O", 0.865, 0.8728, 0.4572], ["Zr", 0.8378, 0.3482, 0.5223], ["Zr", 0.1728, 0.7691, 0.9362], ["O", 0.9121, 0.576, 0.9296], ["O", 0.2889, 0.6632, 0.8963], ["O", 0.7915, 0.774, 0.93], ["O", 0.8671, 0.7305, 0.5395], ["Si", 0.7373, 0.7213, 0.5322], ["O", 0.8722, 0.501, 0.6201], ["O", 0.5001, 0.8672, 0.5999], ["O", 0.3213, 0.9472, 0.7849], ["Si", 0.4779, 0.5437, 0.8067], ["Zr", 0.3176, 0.3924, 0.5219], ["Zr", 0.1399, 0.5048, 0.6858], ["Zr", 0.2273, 0.873, 0.5357], ["Zr", 0.6674, 0.657, 0.8358], ["O", 0.5062, 0.6094, 0.5993], ["O", 0.1434, 0.0973, 0.7402], ["O", 0.92, 0.2136, 0.865], ["Si", 0.1798, 0.6371, 0.8688], ["O", 0.3331, 0.782, 0.6539], ["Si", 0.2291, 0.1475, 0.5269], ["Zr", 0.5949, 0.737, 0.6021], ["O", 0.3858, 0.8321, 0.5311], ["O", 0.6897, 0.2227, 0.6389], ["O", 0.5206, 0.243, 0.5867], ["O", 0.3657, 0.3649, 0.4643], ["O", 0.7457, 0.4805, 0.9561], ["O", 0.3495, 0.3418, 0.7048], ["Si", 0.1042, 0.1169, 0.9312], ["O", 0.8625, 0.307, 0.6675], ["O", 0.5539, 0.9385, 0.7667], ["O", 0.1736, 0.6568, 0.9761], ["Si", 0.875, 0.4615, 0.9481], ["Zr", 0.8464, 0.2695, 0.8024], ["O", 0.216, 0.143, 0.908], ["Si", 0.2353, 0.8586, 0.7669], ["O", 0.2009, 0.7275, 0.4937], ["O", 0.1124, 0.8689, 0.7817], ["O", 0.5632, 0.149, 0.7852], ["O", 0.2466, 0.9014, 0.9535], ["O", 0.5567, 0.946, 0.4799], ["O", 0.8804, 0.8987, 0.9933], ["Zr", 0.2976, 0.059, 0.7275], ["O", 0.5211, 0.3868, 0.9664], ["O", 0.2923, 0.2714, 0.8521], ["Zr", 0.5621, 0.488, 0.5664], ["O", 0.6707, 0.3266, 0.7136], ["O", 0.1252, 0.0905, 0.9757], ["O", 0.4974, 0.6435, 0.837], ["O", 0.5055, 0.0634, 0.547], ["O", 0.828, 0.9818, 0.8801], ["Zr", 0.0501, 0.2803, 0.5749], ["Si", 0.8007, 0.7327, 0.7621], ["O", 0.7173, 0.4145, 0.558], ["Si", 0.1366, 0.6101, 0.5022], ["O", 0.4339, 0.9698, 0.6903], ["O", 0.8102, 0.2112, 0.9338], ["O", 0.2152, 0.6079, 0.8255], ["O", 0.1433, 0.1045, 0.8406], ["O", 0.6605, 0.1091, 0.8947], ["Si", 0.2547, 0.1463, 0.8623], ["Si", 0.2791, 0.4094, 0.6056], ["O", 0.9659, 0.6953, 0.6034], ["O", 0.6103, 0.5304, 0.7953], ["O", 0.9602, 0.9896, 0.7442], ["O", 0.6661, 0.8231, 0.5525], ["O", 0.507, 0.2742, 0.8411], ["Si", 0.4391, 0.1429, 0.5746], ["O", 0.6802, 0.04, 0.7134], ["O", 0.4177, 0.373, 0.9016], ["Zr", 0.5238, 0.9107, 0.532], ["O", 0.2634, 0.5893, 0.7102], ["Zr", 0.6818, 0.0499, 0.7756], ["Zr", 0.4511, 0.7127, 0.8953], ["O", 0.067, 0.8279, 0.55], ["O", 0.7323, 0.7674, 0.7997], ["O", 0.232, 0.5188, 0.5097]]}, "definitions": "The barrier for holes is the channel's valence edge less the insulator's, and that for electrons is the insulator's conduction edge less the channel's. By our own rule, the glass's valence edge passes over one filled level for every 20 anions, which in oxides usually puts it 0.2 to 0.7 eV under the highest, and with nitrogen can put it further. Its conduction edge passes over up to as many empty levels that are spread over fewer than ten atoms.", "run_times": ["r²SCAN and HSE06 on the channel's crystal in our DFT code (8 atoms): 64 s on 16 vCPUs (AMD EPYC).", "melt, quench and vibrations of the glass with PET-MAD, 6 runs (108 atoms): 3,154 to 3,234 s each on 4 vCPUs (AMD EPYC).", "r²SCAN relaxation of the glass in our DFT code, 6 runs (108 atoms): 109 to 678 s each on 16 vCPUs (AMD EPYC, Intel Xeon).", "levels of the glass in our DFT code, once with HSE06 and twice with dielectric-dependent PBE0, 6 runs (108 atoms): 219 to 726 s each on 16 vCPUs (AMD EPYC, Intel Xeon).", "melt and quench of the insulator on the channel with PET-MAD, 10 runs (262 atoms): 1,162 to 1,742 s each on 16 vCPUs (AMD EPYC).", "r²SCAN relaxation of the stack in our DFT code, 10 runs (262 atoms): 346 to 1,189 s each on 16 vCPUs (AMD EPYC, Intel Xeon)."]}